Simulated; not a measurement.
{"series": "the passivants of one O vacancy (at O179, a vacancy of O) in a stack of amorphous Al₂O₃ on SnO(001), by the passivant", "what_changes": "the passivant", "about": "These values are gathered from the members' own records, and the series may have further members that aren't given here. A pair of members is compared in the methods that have both. The methods disagree on it if two put it in opposite orders, each by more than any stated margin, and it's otherwise too close to tell if one is within that margin. Signs are counted likewise. A percentage is null where the mean size is within the margin. Agreement between methods doesn't show that they're right.", "quantities": [{"quantity": "the binding energy against the free atoms or radicals, in eV, with the Fermi level at mid-gap in SnO", "methods_and_checks": ["Plane-wave PAW DFT, with waves that fade out about a cutoff of 510 eV and end at 561, the one k-point (¼, ¼, ¼) and 0.01 eV of Gaussian smearing. The meta-GGA r²SCAN and the screened hybrid HSE06 each relaxed all the atoms, at a fixed lattice. In this stack r²SCAN has rVV10 and HSE06 has D3(BJ), and the others have no dispersion. The learned potential PET-MAD proposed the forms. Each defect is in its lowest held charge, and a group such as OH is whole unless a note says otherwise. A layer's band edges are calculated apart, in the same functional on a k-mesh, and lined up by the potential at its inner atoms. They are the bulk material's, and lack a thin layer's confinement, though a monolayer's are those of the lone sheet. A crystal's have r²SCAN's shift from spin–orbit coupling, which nothing else has, and a glass's lie in the tails of its bands. Against 10 measured activation energies of H₂'s reaction with dangling bonds and of the H's loss, with zero-point terms, HSE06 was 0.35 eV off on average (16% of their size). That missed our marks, but beat predicting no change between like cases. The others' mean misses were: HISS 0.36 eV (17%), r²SCAN 0.39 eV (18%). At the Si and Ge of a channel, its barriers counted from H₂ in the gas were on average 0.33 eV too low (21%), and its energies to free an H atom 0.48 eV too high (18%). Some of the measured barriers count from H₂ dissolved in the oxide, which could move that first error by 0.1 eV (6%) either way. Those are all in Si, SiGe, SiC or SiO₂, and no other material's, passivant's or step's energy was checked. r²SCAN's anharmonic X–H stretches were on average 2.6% from 12 measured ones, some of them on free surfaces. That failed our check, as it did no better between like cases than predicting no change. Against 10 measured levels of dangling bonds at Si and SiC under SiO₂, HSE06 was 0.58 eV off on average (28% of the gap). That failed our check, as it did no better between like cases than predicting no change. On Si its +1/0 levels were on average 0.31 eV too low (28%), and its 0/−1 levels 0.13 eV too high (12%). On SiC those of a C adatom over a second-layer C, which may not be the measured centre, were 2.01 eV too high (62%). Against 46 measured levels of main-group defects in bulk crystals, placed in the middle of such stacks' channels, HSE06 gave a value for 43, and was 0.13 eV off on average (7% of the gap). That missed our marks, but beat predicting no change between like cases. Against 24 measured levels of transition metals placed likewise, HSE06 was 0.18 eV off on average (13% of the gap). That passed our check. Against 9 measured levels in insulators, which are less surely assigned, HSE06 gave a value for 7, and was 0.54 eV off on average (8% of the insulator's calculated gap), mostly too low. That missed our marks, but beat predicting no change between like cases. Against 36 measured valence offsets at insulators, HSE06 was 0.73 eV off on average (36% of their size), mostly too low. That missed our marks, but beat predicting no change between like cases. HSE06's isotropic hyperfine couplings were a median of 22% from 9 measured ones. That missed our marks, but beat predicting no change between like cases."], "members": [{"member": "2 F", "HSE06": 12.36, "HISS": 12.45, "r²SCAN": 12.99}, {"member": "2 H", "HSE06": 5.66, "HISS": 5.61, "r²SCAN": 5.96}, {"member": "F", "note": "At mid-gap HSE06 has the charge 0 when bare, and +1 with the passivant. With the passivant: In HSE06 these atoms have left their sites in the clean stack, by up to 3.5 Å: in charge 0, F222; in charge −1, O87. The energies and levels of such a charge include that rearrangement. With the passivant: In charge +1 the atoms ended in different forms in HSE06 and r²SCAN, so part of their difference is one of structure.", "HSE06": 6.44, "HISS": 6.57, "r²SCAN": 6.78}, {"member": "H", "note": "At mid-gap HSE06 has the charge 0 when bare, and +1 with the passivant. With the passivant: In r²SCAN charge +1 lies 0.27 eV lower, by its relaxation alone, once the defect has moved to a site nearby, which isn't counted here.", "HSE06": 3.19, "HISS": 3.22, "r²SCAN": 3.32}, {"member": "N", "note": "At mid-gap HSE06 has the charge 0 when bare, and −1 with the passivant.", "HSE06": 6.15, "HISS": 5.98, "r²SCAN": 6.36}], "agreement": {"margin": 0.05, "all methods": {"on_each_member's_sign": {"agree": 5, "disagree": 0}, "on_each_pair's_order": {"agree": 10, "disagree": 0}}, "HISS against HSE06": {"on_each_member's_sign": {"agree": 5, "disagree": 0}, "on_each_pair's_order": {"agree": 10, "disagree": 0}, "mean_difference": 0.006, "mean_absolute_difference_as_percent_of_the_mean_size": 1.4, "mean_absolute_difference_in_changes_between_members_as_percent_of_their_mean_size": 3.9}, "r²SCAN against HSE06": {"on_each_member's_sign": {"agree": 5, "disagree": 0}, "on_each_pair's_order": {"agree": 10, "disagree": 0}, "mean_difference": 0.322, "mean_absolute_difference_as_percent_of_the_mean_size": 4.8, "mean_absolute_difference_in_changes_between_members_as_percent_of_their_mean_size": 5.9}}}, {"quantity": "the energy that passivation takes up, in eV, with atoms exchanged with their elements and the Fermi level at mid-gap in SnO", "methods_and_checks": ["Plane-wave PAW DFT, with waves that fade out about a cutoff of 510 eV and end at 561, the one k-point (¼, ¼, ¼) and 0.01 eV of Gaussian smearing. The meta-GGA r²SCAN and the screened hybrid HSE06 each relaxed all the atoms, at a fixed lattice. In this stack r²SCAN has rVV10 and HSE06 has D3(BJ), and the others have no dispersion. The learned potential PET-MAD proposed the forms. Each defect is in its lowest held charge, and a group such as OH is whole unless a note says otherwise. A layer's band edges are calculated apart, in the same functional on a k-mesh, and lined up by the potential at its inner atoms. They are the bulk material's, and lack a thin layer's confinement, though a monolayer's are those of the lone sheet. A crystal's have r²SCAN's shift from spin–orbit coupling, which nothing else has, and a glass's lie in the tails of its bands. Against 10 measured activation energies of H₂'s reaction with dangling bonds and of the H's loss, with zero-point terms, HSE06 was 0.35 eV off on average (16% of their size). That missed our marks, but beat predicting no change between like cases. The others' mean misses were: HISS 0.36 eV (17%), r²SCAN 0.39 eV (18%). At the Si and Ge of a channel, its barriers counted from H₂ in the gas were on average 0.33 eV too low (21%), and its energies to free an H atom 0.48 eV too high (18%). Some of the measured barriers count from H₂ dissolved in the oxide, which could move that first error by 0.1 eV (6%) either way. Those are all in Si, SiGe, SiC or SiO₂, and no other material's, passivant's or step's energy was checked. r²SCAN's anharmonic X–H stretches were on average 2.6% from 12 measured ones, some of them on free surfaces. That failed our check, as it did no better between like cases than predicting no change. Against 10 measured levels of dangling bonds at Si and SiC under SiO₂, HSE06 was 0.58 eV off on average (28% of the gap). That failed our check, as it did no better between like cases than predicting no change. On Si its +1/0 levels were on average 0.31 eV too low (28%), and its 0/−1 levels 0.13 eV too high (12%). On SiC those of a C adatom over a second-layer C, which may not be the measured centre, were 2.01 eV too high (62%). Against 46 measured levels of main-group defects in bulk crystals, placed in the middle of such stacks' channels, HSE06 gave a value for 43, and was 0.13 eV off on average (7% of the gap). That missed our marks, but beat predicting no change between like cases. Against 24 measured levels of transition metals placed likewise, HSE06 was 0.18 eV off on average (13% of the gap). That passed our check. Against 9 measured levels in insulators, which are less surely assigned, HSE06 gave a value for 7, and was 0.54 eV off on average (8% of the insulator's calculated gap), mostly too low. That missed our marks, but beat predicting no change between like cases. Against 36 measured valence offsets at insulators, HSE06 was 0.73 eV off on average (36% of their size), mostly too low. That missed our marks, but beat predicting no change between like cases. HSE06's isotropic hyperfine couplings were a median of 22% from 9 measured ones. That missed our marks, but beat predicting no change between like cases."], "members": [{"member": "2 F", "HSE06": -10.81, "HISS": -11.15, "r²SCAN": -11.27}, {"member": "2 H", "HSE06": -1.13, "HISS": -1.09, "r²SCAN": -1.29}, {"member": "F", "note": "At mid-gap HSE06 has the charge 0 when bare, and +1 with the passivant. With the passivant: In HSE06 these atoms have left their sites in the clean stack, by up to 3.5 Å: in charge 0, F222; in charge −1, O87. The energies and levels of such a charge include that rearrangement. With the passivant: In charge +1 the atoms ended in different forms in HSE06 and r²SCAN, so part of their difference is one of structure.", "HSE06": -5.66, "HISS": -5.92, "r²SCAN": -5.92}, {"member": "H", "note": "At mid-gap HSE06 has the charge 0 when bare, and +1 with the passivant. With the passivant: In r²SCAN charge +1 lies 0.27 eV lower, by its relaxation alone, once the defect has moved to a site nearby, which isn't counted here."}, {"member": "N", "note": "At mid-gap HSE06 has the charge 0 when bare, and −1 with the passivant.", "HSE06": -1.25, "HISS": -1.29, "r²SCAN": -1.56}]}, {"quantity": "the level +1/0 with the passivant, in eV over the valence edge of SnO", "methods_and_checks": ["Plane-wave PAW DFT, with waves that fade out about a cutoff of 510 eV and end at 561, the one k-point (¼, ¼, ¼) and 0.01 eV of Gaussian smearing. The meta-GGA r²SCAN and the screened hybrid HSE06 each relaxed all the atoms, at a fixed lattice. In this stack r²SCAN has rVV10 and HSE06 has D3(BJ), and the others have no dispersion. The learned potential PET-MAD proposed the forms. Each defect is in its lowest held charge, and a group such as OH is whole unless a note says otherwise. A layer's band edges are calculated apart, in the same functional on a k-mesh, and lined up by the potential at its inner atoms. They are the bulk material's, and lack a thin layer's confinement, though a monolayer's are those of the lone sheet. A crystal's have r²SCAN's shift from spin–orbit coupling, which nothing else has, and a glass's lie in the tails of its bands. Against 10 measured activation energies of H₂'s reaction with dangling bonds and of the H's loss, with zero-point terms, HSE06 was 0.35 eV off on average (16% of their size). That missed our marks, but beat predicting no change between like cases. The others' mean misses were: HISS 0.36 eV (17%), r²SCAN 0.39 eV (18%). At the Si and Ge of a channel, its barriers counted from H₂ in the gas were on average 0.33 eV too low (21%), and its energies to free an H atom 0.48 eV too high (18%). Some of the measured barriers count from H₂ dissolved in the oxide, which could move that first error by 0.1 eV (6%) either way. Those are all in Si, SiGe, SiC or SiO₂, and no other material's, passivant's or step's energy was checked. r²SCAN's anharmonic X–H stretches were on average 2.6% from 12 measured ones, some of them on free surfaces. That failed our check, as it did no better between like cases than predicting no change. Against 10 measured levels of dangling bonds at Si and SiC under SiO₂, HSE06 was 0.58 eV off on average (28% of the gap). That failed our check, as it did no better between like cases than predicting no change. On Si its +1/0 levels were on average 0.31 eV too low (28%), and its 0/−1 levels 0.13 eV too high (12%). On SiC those of a C adatom over a second-layer C, which may not be the measured centre, were 2.01 eV too high (62%). Against 46 measured levels of main-group defects in bulk crystals, placed in the middle of such stacks' channels, HSE06 gave a value for 43, and was 0.13 eV off on average (7% of the gap). That missed our marks, but beat predicting no change between like cases. Against 24 measured levels of transition metals placed likewise, HSE06 was 0.18 eV off on average (13% of the gap). That passed our check. Against 9 measured levels in insulators, which are less surely assigned, HSE06 gave a value for 7, and was 0.54 eV off on average (8% of the insulator's calculated gap), mostly too low. That missed our marks, but beat predicting no change between like cases. Against 36 measured valence offsets at insulators, HSE06 was 0.73 eV off on average (36% of their size), mostly too low. That missed our marks, but beat predicting no change between like cases. HSE06's isotropic hyperfine couplings were a median of 22% from 9 measured ones. That missed our marks, but beat predicting no change between like cases."], "members": [{"member": "F", "note": "In HSE06 these two charges are never the lowest together. With the passivant: In HSE06 these atoms have left their sites in the clean stack, by up to 3.5 Å: in charge 0, F222; in charge −1, O87. The energies and levels of such a charge include that rearrangement. With the passivant: In charge +1 the atoms ended in different forms in HSE06 and r²SCAN, so part of their difference is one of structure.", "r²SCAN": 1.44}, {"member": "H", "note": "In HSE06 these two charges are never the lowest together. With the passivant: In r²SCAN charge +1 lies 0.27 eV lower, by its relaxation alone, once the defect has moved to a site nearby, which isn't counted here."}]}, {"quantity": "the level +1/−1 with the passivant, in eV over the valence edge of SnO", "methods_and_checks": ["Plane-wave PAW DFT, with waves that fade out about a cutoff of 510 eV and end at 561, the one k-point (¼, ¼, ¼) and 0.01 eV of Gaussian smearing. The meta-GGA r²SCAN and the screened hybrid HSE06 each relaxed all the atoms, at a fixed lattice. In this stack r²SCAN has rVV10 and HSE06 has D3(BJ), and the others have no dispersion. The learned potential PET-MAD proposed the forms. Each defect is in its lowest held charge, and a group such as OH is whole unless a note says otherwise. A layer's band edges are calculated apart, in the same functional on a k-mesh, and lined up by the potential at its inner atoms. They are the bulk material's, and lack a thin layer's confinement, though a monolayer's are those of the lone sheet. A crystal's have r²SCAN's shift from spin–orbit coupling, which nothing else has, and a glass's lie in the tails of its bands. Against 10 measured activation energies of H₂'s reaction with dangling bonds and of the H's loss, with zero-point terms, HSE06 was 0.35 eV off on average (16% of their size). That missed our marks, but beat predicting no change between like cases. The others' mean misses were: HISS 0.36 eV (17%), r²SCAN 0.39 eV (18%). At the Si and Ge of a channel, its barriers counted from H₂ in the gas were on average 0.33 eV too low (21%), and its energies to free an H atom 0.48 eV too high (18%). Some of the measured barriers count from H₂ dissolved in the oxide, which could move that first error by 0.1 eV (6%) either way. Those are all in Si, SiGe, SiC or SiO₂, and no other material's, passivant's or step's energy was checked. r²SCAN's anharmonic X–H stretches were on average 2.6% from 12 measured ones, some of them on free surfaces. That failed our check, as it did no better between like cases than predicting no change. Against 10 measured levels of dangling bonds at Si and SiC under SiO₂, HSE06 was 0.58 eV off on average (28% of the gap). That failed our check, as it did no better between like cases than predicting no change. On Si its +1/0 levels were on average 0.31 eV too low (28%), and its 0/−1 levels 0.13 eV too high (12%). On SiC those of a C adatom over a second-layer C, which may not be the measured centre, were 2.01 eV too high (62%). Against 46 measured levels of main-group defects in bulk crystals, placed in the middle of such stacks' channels, HSE06 gave a value for 43, and was 0.13 eV off on average (7% of the gap). That missed our marks, but beat predicting no change between like cases. Against 24 measured levels of transition metals placed likewise, HSE06 was 0.18 eV off on average (13% of the gap). That passed our check. Against 9 measured levels in insulators, which are less surely assigned, HSE06 gave a value for 7, and was 0.54 eV off on average (8% of the insulator's calculated gap), mostly too low. That missed our marks, but beat predicting no change between like cases. Against 36 measured valence offsets at insulators, HSE06 was 0.73 eV off on average (36% of their size), mostly too low. That missed our marks, but beat predicting no change between like cases. HSE06's isotropic hyperfine couplings were a median of 22% from 9 measured ones. That missed our marks, but beat predicting no change between like cases."], "members": [{"member": "F", "note": "With the passivant: In HSE06 these atoms have left their sites in the clean stack, by up to 3.5 Å: in charge 0, F222; in charge −1, O87. The energies and levels of such a charge include that rearrangement. With the passivant: In charge +1 the atoms ended in different forms in HSE06 and r²SCAN, so part of their difference is one of structure.", "HSE06": 0.5, "HISS": 0.58, "TASK": 0.18, "r²SCAN": 0.32}, {"member": "H", "note": "With the passivant: In r²SCAN charge +1 lies 0.27 eV lower, by its relaxation alone, once the defect has moved to a site nearby, which isn't counted here.", "HSE06": 0.92, "TASK": 0.71, "r²SCAN": 0.72}]}, {"quantity": "the level 0/−1 with the passivant, in eV over the valence edge of SnO", "methods_and_checks": ["Plane-wave PAW DFT, with waves that fade out about a cutoff of 510 eV and end at 561, the one k-point (¼, ¼, ¼) and 0.01 eV of Gaussian smearing. The meta-GGA r²SCAN and the screened hybrid HSE06 each relaxed all the atoms, at a fixed lattice. In this stack r²SCAN has rVV10 and HSE06 has D3(BJ), and the others have no dispersion. The learned potential PET-MAD proposed the forms. Each defect is in its lowest held charge, and a group such as OH is whole unless a note says otherwise. A layer's band edges are calculated apart, in the same functional on a k-mesh, and lined up by the potential at its inner atoms. They are the bulk material's, and lack a thin layer's confinement, though a monolayer's are those of the lone sheet. A crystal's have r²SCAN's shift from spin–orbit coupling, which nothing else has, and a glass's lie in the tails of its bands. Against 10 measured activation energies of H₂'s reaction with dangling bonds and of the H's loss, with zero-point terms, HSE06 was 0.35 eV off on average (16% of their size). That missed our marks, but beat predicting no change between like cases. The others' mean misses were: HISS 0.36 eV (17%), r²SCAN 0.39 eV (18%). At the Si and Ge of a channel, its barriers counted from H₂ in the gas were on average 0.33 eV too low (21%), and its energies to free an H atom 0.48 eV too high (18%). Some of the measured barriers count from H₂ dissolved in the oxide, which could move that first error by 0.1 eV (6%) either way. Those are all in Si, SiGe, SiC or SiO₂, and no other material's, passivant's or step's energy was checked. r²SCAN's anharmonic X–H stretches were on average 2.6% from 12 measured ones, some of them on free surfaces. That failed our check, as it did no better between like cases than predicting no change. Against 10 measured levels of dangling bonds at Si and SiC under SiO₂, HSE06 was 0.58 eV off on average (28% of the gap). That failed our check, as it did no better between like cases than predicting no change. On Si its +1/0 levels were on average 0.31 eV too low (28%), and its 0/−1 levels 0.13 eV too high (12%). On SiC those of a C adatom over a second-layer C, which may not be the measured centre, were 2.01 eV too high (62%). Against 46 measured levels of main-group defects in bulk crystals, placed in the middle of such stacks' channels, HSE06 gave a value for 43, and was 0.13 eV off on average (7% of the gap). That missed our marks, but beat predicting no change between like cases. Against 24 measured levels of transition metals placed likewise, HSE06 was 0.18 eV off on average (13% of the gap). That passed our check. Against 9 measured levels in insulators, which are less surely assigned, HSE06 gave a value for 7, and was 0.54 eV off on average (8% of the insulator's calculated gap), mostly too low. That missed our marks, but beat predicting no change between like cases. Against 36 measured valence offsets at insulators, HSE06 was 0.73 eV off on average (36% of their size), mostly too low. That missed our marks, but beat predicting no change between like cases. HSE06's isotropic hyperfine couplings were a median of 22% from 9 measured ones. That missed our marks, but beat predicting no change between like cases."], "members": [{"member": "F", "note": "In HSE06 these two charges are never the lowest together. With the passivant: In HSE06 these atoms have left their sites in the clean stack, by up to 3.5 Å: in charge 0, F222; in charge −1, O87. The energies and levels of such a charge include that rearrangement. With the passivant: In charge +1 the atoms ended in different forms in HSE06 and r²SCAN, so part of their difference is one of structure.", "r²SCAN": -0.8}, {"member": "H", "note": "In HSE06 these two charges are never the lowest together. With the passivant: In r²SCAN charge +1 lies 0.27 eV lower, by its relaxation alone, once the defect has moved to a site nearby, which isn't counted here."}]}]}